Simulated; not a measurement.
{"material": "Fm-3m Fe₃Al(111) on P6/mmm NbB₂(0001)", "family": "joints between two conductors", "design": {"substrate": "NbB2", "film": "Fe3Al", "fit": 1}, "method": "One abrupt interface between two stoichiometric slabs in vacuum, at 0 K, with the film strained to the substrate. Indices are on the axes of each space group's standard setting. Each crystal was relaxed beforehand in r²SCAN+rVV10 in VASP. The learned potential PET-MAD ranked its faces and endings, and with D3 chose the arrangement, and but for magnetic metals and some other magnets set the film's thinning and inner displacements and each slab's far face, which DFT holds as they are. r²SCAN+rVV10 in our DFT code (PAW, 480 eV, dipole correction) relaxed up to 6 Å on each side of the interface, and the same atoms of each slab alone, for up to three pairs of endings. The values are those of the pair with the highest work of separation less the cost of its two cuts, which is the potential's less what the bare slabs gain in DFT.", "check_against_measurements": {"summary": "The works were compared with published values for 30 pairs. The 6 pairs of solid elements, whose values rest on estimated surface energies, were 0.27 J/m² off (root mean square), but the 24 of a metal on a carbide, nitride or boride, mostly measured as liquid drops and then raised by 28% (the median by which the solid metals' calculated surface energies exceed their liquids' measured surface tensions), were 1.3 J/m² too high on average, and their differences hardly beat predicting none (1.15 against 1.26 J/m²). The work functions of 41 faces, nearly all of elements, were 0.31 eV off, and 0.11 eV too low on average. Works between other compounds, and the distance, are unchecked. About a fifth of the library was added after this comparison: most of its magnets, ordered alloys and semimetals, every crystal of over 24 atoms, and those with Pr, Nd or a noble gas.", "properties": {"work of separation": {"bar": "missed, with an error in a change of 1.18 J/m², against a bar of 0.45 and 1.44 for predicting no change", "least_change_taken_as_resolved": "1.45 J/m²"}, "contact potential": {"bar": "missed, with an error in a change of 0.41 eV, against a bar of 0.30 and 0.82 for predicting no change", "least_change_taken_as_resolved": "0.45 eV"}}}, "warnings": ["r²SCAN often makes a magnetic metal's moments too large, as it may Fe₃Al's.", "Nothing tests how far the two crystals would react in time, or whether this interface could be grown. Other faces, endings or oxygen contents can give very different values."], "substrate": {"formula": "NbB2", "space_group": "P6/mmm", "lattice_lengths_A": [3.098, 3.098, 3.32], "face": "(0001)", "cells_in_the_ending": 1, "outer_planes_before_relaxing": "B₂, Nb at 1.7 Å", "on_the_relaxed_bare_face": "each element's outermost atom lies at a depth of 0.0 Å for B and 1.7 Å for Nb", "bare_work_function_eV": 6.42}, "film": {"formula": "Fe3Al", "space_group": "Fm-3m", "lattice_lengths_A": [5.755, 5.755, 5.755], "face": "(111)", "cells_in_the_ending": 1, "outer_planes_before_relaxing": "Fe, Fe at 0.8 Å, Fe at 1.7 Å, Al at 2.5 Å", "on_the_relaxed_bare_face": "each element's outermost atom lies at a depth of 0.0 Å for Fe and 2.5 Å for Al", "note": "The lattice lengths are the unstrained crystal's, and the bare levels the strained film's.", "bare_work_function_eV": 3.8}, "fit": "4 cells of Fe₃Al(111) on 7 of NbB₂(0001), with [1-10] along [5-4-10], in 58.2 Å² and 148 atoms; the film is strained by +0.7% and +0.7% in the plane and −0.8% along its normal", "values": {"work_of_separation_J_per_m2": 4.34, "shortest_distance_across_A": 1.85, "contact_potential_eV": -2.62}, "standard_errors": {"work_of_separation_J_per_m2": 0.09, "contact_potential_eV": 0.93, "shortest_distance_across_A": 0.23}, "definitions": {"work_of_separation_J_per_m2": "The energy to part the interface into two relaxed slabs, with the film still strained.", "shortest_distance_across_A": "The shortest distance between an atom of the substrate and one of the film.", "contact_potential_eV": "The film's work function less the substrate's, on the bare faces that join.", "standard_errors": "Rough allowances for tied endings, a field in a slab, charge in r²SCAN's bands or a semimetal's gap on the k-mesh. They aren't statistical, and leave out the method's own error."}, "search": ["the learned potential PET-MAD, with D3's dispersion, relaxed 48 placings of 6 pairs of endings, and has a work of separation of 4.91 J/m² for this one", "NbB₂ ends, before relaxing and in one cell of its face, in B₂, Nb at 1.7 Å", "Fe₃Al ends, before relaxing and in one cell of its face, in Fe, Fe at 0.8 Å, Fe at 1.7 Å, Al at 2.5 Å", "the potential has no spin, and was given Cr in place of Fe", "in the search, magnetic Fe₃Al kept its bulk's structure throughout"], "other_endings": ["in the same DFT with NbB₂ ending in Nb, B₂ at 1.7 Å, which ranks 0.14 J/m² behind: contact potential −0.82 eV and work of separation 4.22 J/m², with a bare work function of 4.62 eV for NbB₂ and Fe–Nb nearest across (its joined cell's furthest atom, of Fe, moved 0.59 Å)", "in the same DFT with NbB₂ ending in Nb, B₂ at 1.7 Å and Fe₃Al ending in Fe, Fe at 0.8 Å, Al at 1.7 Å, Fe at 2.5 Å, which ranks 0.17 J/m² behind: contact potential −0.75 eV and work of separation 4.52 J/m², with a bare work function of 4.62 eV for NbB₂, a bare work function of 3.87 eV for Fe₃Al and Fe–Nb nearest across (its joined cell's furthest atom, of Fe, moved 0.35 Å)", "another pair of endings ties with the first, in this ranking or in the potential's alone, so its values could have come first"], "bonding": "shortest distance across 1.85 Å (Fe–B, the film's atom first); contacts within 1.17 times their covalent radii and 0.7 Å of both atoms' shortest: Fe–B 58.4 per nm² at 1.85–2.37 Å", "magnetism": ["bulk Fe₃Al is ferromagnetic, with 2.6 µB on Fe and 7.3 µB for each formula unit, which came lowest from 10 collinear starts in VASP's r²SCAN before it was relaxed, by 131 meV for each magnetic atom; longer and non-collinear orders weren't tried, and the real crystal's may differ", "in our DFT code's spheres, which differ from VASP's, its magnetic atoms nearest the interface have 1.9 to 2.2 µB on Fe, against 2.7 to 3.2 µB on Fe at the bare face; inside the slab they have 2.6 µB on Fe", "with spins started as in the bulk, the joined cell has 116.1 µB, and its parts 122.0"], "moments_of_the_structures_atoms_bohr_magnetons": [0.0, 0.0, 0.0, 0.01, 0.0, 0.0, -0.01, 0.0, -0.0, -0.02, -0.01, -0.01, 0.01, 0.0, 0.0, 0.01, 0.0, -0.0, -0.01, 0.01, 0.0, -0.04, -0.0, -0.01, 0.0, -0.0, 0.0, 0.0, -0.0, 0.0, -0.0, -0.0, -0.0, -0.02, -0.01, -0.0, 0.0, 0.0, 0.0, 0.0, 0.0, 0.0, -0.01, 0.0, -0.0, -0.04, -0.01, 0.0, 0.0, -0.0, 0.0, 0.0, -0.0, -0.0, -0.01, -0.0, -0.0, -0.04, -0.01, -0.01, 0.01, -0.0, 0.0, 0.01, -0.0, 0.0, 0.01, -0.0, -0.0, -0.05, -0.01, 0.0, 0.0, 0.0, 0.0, 0.0, 0.0, -0.0, -0.01, -0.0, 0.0, -0.02, -0.01, -0.01, -0.15, 2.66, 2.72, 2.66, -0.11, 2.58, 2.65, 2.58, -0.11, 2.65, 2.66, 2.58, -0.1, 2.82, 2.21, 1.94, -0.15, 2.66, 2.72, 2.66, -0.11, 2.56, 2.64, 2.59, -0.1, 2.6, 2.67, 2.45, -0.08, 2.83, 2.56, 2.02, -0.15, 2.67, 2.72, 2.66, -0.11, 2.56, 2.66, 2.59, -0.1, 2.65, 2.66, 2.45, -0.1, 2.81, 2.56, 1.92, -0.15, 2.67, 2.72, 2.66, -0.11, 2.56, 2.65, 2.57, -0.1, 2.65, 2.59, 2.45, -0.1, 2.69, 2.56, 1.92], "structure": {"cell_A": [[-1.549, 8.049, 0.0], [-6.196, -5.366, 0.0], [0.0, 0.0, 40.32]], "symbols": "Nb B B Nb B B Nb B B Nb B B Nb B B Nb B B Nb B B Nb B B Nb B B Nb B B Nb B B Nb B B Nb B B Nb B B Nb B B Nb B B Nb B B Nb B B Nb B B Nb B B Nb B B Nb B B Nb B B Nb B B Nb B B Nb B B Nb B B Nb B B Al Fe Fe Fe Al Fe Fe Fe Al Fe Fe Fe Al Fe Fe Fe Al Fe Fe Fe Al Fe Fe Fe Al Fe Fe Fe Al Fe Fe Fe Al Fe Fe Fe Al Fe Fe Fe Al Fe Fe Fe Al Fe Fe Fe Al Fe Fe Fe Al Fe Fe Fe Al Fe Fe Fe Al Fe Fe Fe", "substrate_atoms": 84, "positions_from_the_learned_potential_A": [[-4.64, -2.68, 7.46], [-4.65, -0.9, 8.95], [-3.1, -1.79, 8.95], [-4.65, -2.68, 10.68], [-4.65, -0.89, 12.32], [-3.1, -1.79, 12.32], [-4.65, -2.68, 13.98], [-4.64, -0.91, 15.67], [-3.1, -1.79, 15.69], [-4.63, -2.68, 17.37], [-4.71, -0.84, 19.11], [-3.09, -1.79, 19.51], [-6.19, 0.0, 7.46], [-6.2, 1.79, 8.95], [-4.65, 0.9, 8.95], [-6.2, 0.0, 10.68], [-6.2, 1.79, 12.32], [-4.65, 0.89, 12.32], [-6.2, 0.0, 13.98], [-6.2, 1.79, 15.62], [-4.64, 0.88, 15.65], [-6.22, -0.01, 17.24], [-6.2, 1.79, 18.67], [-4.62, 0.93, 19.15], [-3.1, 0.0, 7.46], [-3.1, 1.79, 8.95], [-1.55, 0.9, 8.95], [-3.1, 0.0, 10.68], [-3.1, 1.79, 12.32], [-1.55, 0.89, 12.32], [-3.1, 0.0, 13.98], [-3.1, 1.76, 15.64], [-1.56, 0.88, 15.63], [-3.11, -0.02, 17.38], [-3.03, 1.82, 19.02], [-1.51, 0.93, 18.78], [-4.64, 2.68, 7.46], [-4.65, 4.47, 8.95], [-3.1, 3.58, 8.95], [-4.65, 2.68, 10.68], [-4.65, 4.47, 12.32], [-3.1, 3.58, 12.32], [-4.65, 2.68, 13.98], [-4.64, 4.48, 15.66], [-3.11, 3.59, 15.63], [-4.63, 2.67, 17.24], [-4.67, 4.39, 19.1], [-3.09, 3.52, 18.77], [-7.74, 2.68, 7.46], [-6.2, -3.58, 8.95], [-6.2, 3.58, 8.95], [-7.74, 2.68, 10.68], [-6.2, -3.58, 12.32], [-6.2, 3.58, 12.32], [0.0, 0.0, 13.98], [-6.18, -3.57, 15.64], [-6.19, 3.59, 15.65], [-6.2, -5.34, 17.24], [-6.25, -3.54, 18.99], [-6.25, 3.57, 19.15], [-1.55, 2.68, 7.46], [-1.55, 4.47, 8.95], [-6.2, -1.79, 8.95], [-1.55, 2.68, 10.68], [-1.55, 4.47, 12.32], [-6.2, -1.79, 12.32], [-1.55, 2.68, 13.98], [-1.57, 4.49, 15.64], [-6.18, -1.79, 15.63], [-1.55, 2.68, 17.2], [-1.56, 4.4, 19.0], [-6.25, -1.78, 18.78], [-3.1, 5.37, 7.46], [-1.55, -0.9, 8.95], [-1.55, 6.26, 8.95], [-3.1, 5.37, 10.68], [-1.55, -0.89, 12.32], [-1.55, 6.26, 12.32], [-3.1, 5.37, 13.98], [-1.56, -0.9, 15.67], [-1.57, 6.26, 15.65], [-3.11, 5.39, 17.37], [-1.47, -0.87, 19.1], [-1.52, 6.21, 19.14], [-5.43, -2.26, 32.86], [-6.98, -0.47, 32.04], [-1.56, 2.66, 31.21], [-5.43, -2.26, 30.39], [-6.98, -0.47, 29.56], [-1.56, 2.66, 28.74], [-5.43, -2.26, 27.92], [-6.98, -0.47, 27.09], [-1.56, 2.66, 26.27], [-5.43, -2.26, 25.44], [-6.98, -0.47, 24.62], [-1.56, 2.66, 23.8], [-5.43, -2.26, 22.97], [-6.98, -0.47, 22.15], [-1.56, 2.66, 21.32], [-5.43, -2.26, 20.5], [-6.2, 1.76, 32.86], [-6.2, -4.5, 32.04], [-2.33, 6.68, 31.21], [-6.2, 1.76, 30.39], [-6.2, -4.5, 29.56], [-2.33, 6.68, 28.74], [-6.2, 1.76, 27.92], [-6.2, -4.5, 27.09], [-2.33, 6.68, 26.27], [-6.2, 1.76, 25.44], [-6.2, -4.5, 24.62], [-2.33, 6.68, 23.8], [-6.2, 1.76, 22.97], [-6.2, -4.5, 22.15], [-2.33, 6.68, 21.32], [-6.2, 1.76, 20.5], [-2.33, 0.42, 32.86], [-3.88, 2.21, 32.04], [-4.65, -0.02, 31.21], [-2.33, 0.42, 30.39], [-3.88, 2.21, 29.56], [-4.65, -0.02, 28.74], [-2.33, 0.42, 27.92], [-3.88, 2.21, 27.09], [-4.65, -0.02, 26.27], [-2.33, 0.42, 25.44], [-3.88, 2.21, 24.62], [-4.65, -0.02, 23.8], [-2.33, 0.42, 22.97], [-3.88, 2.21, 22.15], [-4.65, -0.02, 21.32], [-2.33, 0.42, 20.5], [-3.1, 4.45, 32.86], [-3.1, -1.81, 32.04], [-5.43, 4.0, 31.21], [-3.1, 4.45, 30.39], [-3.1, -1.81, 29.56], [-5.43, 4.0, 28.74], [-3.1, 4.45, 27.92], [-3.1, -1.81, 27.09], [-5.43, 4.0, 26.27], [-3.1, 4.45, 25.44], [-3.1, -1.81, 24.62], [-5.43, 4.0, 23.8], [-3.1, 4.45, 22.97], [-3.1, -1.81, 22.15], [-5.43, 4.0, 21.32], [-3.1, 4.45, 20.5]], "relaxed_positions_A": [[-4.64, -2.68, 7.46], [-4.65, -0.9, 8.95], [-3.1, -1.79, 8.95], [-4.65, -2.68, 10.68], [-4.65, -0.89, 12.32], [-3.1, -1.79, 12.32], [-4.65, -2.68, 13.98], [-4.64, -0.9, 15.65], [-3.1, -1.79, 15.65], [-4.65, -2.67, 17.29], [-4.67, -0.82, 18.98], [-3.1, -1.79, 18.93], [-6.19, 0.0, 7.46], [-6.2, 1.79, 8.95], [-4.65, 0.9, 8.95], [-6.2, 0.0, 10.68], [-6.2, 1.79, 12.32], [-4.65, 0.89, 12.32], [-6.2, 0.0, 13.98], [-6.2, 1.79, 15.63], [-4.65, 0.89, 15.66], [-6.21, -0.02, 17.27], [-6.2, 1.79, 18.7], [-4.67, 0.94, 19.11], [-3.1, 0.0, 7.46], [-3.1, 1.79, 8.95], [-1.55, 0.9, 8.95], [-3.1, 0.0, 10.68], [-3.1, 1.79, 12.32], [-1.55, 0.89, 12.32], [-3.1, 0.0, 13.98], [-3.1, 1.79, 15.64], [-1.55, 0.9, 15.64], [-3.09, -0.0, 17.29], [-3.09, 1.78, 19.02], [-1.49, 0.9, 18.97], [-4.64, 2.68, 7.46], [-4.65, 4.47, 8.95], [-3.1, 3.58, 8.95], [-4.65, 2.68, 10.68], [-4.65, 4.47, 12.32], [-3.1, 3.58, 12.32], [-4.65, 2.68, 13.98], [-4.64, 4.48, 15.65], [-3.1, 3.58, 15.63], [-4.62, 2.69, 17.27], [-4.71, 4.42, 18.98], [-3.12, 3.52, 18.97], [-7.74, 2.68, 7.46], [-6.2, -3.58, 8.95], [-6.2, 3.58, 8.95], [-7.74, 2.68, 10.68], [-6.2, -3.58, 12.32], [-6.2, 3.58, 12.32], [0.0, 0.0, 13.98], [-6.2, -3.57, 15.65], [-6.2, 3.58, 15.66], [-6.21, -5.35, 17.27], [-6.2, -3.57, 19.02], [-6.22, 3.54, 19.11], [-1.55, 2.68, 7.46], [-1.55, 4.47, 8.95], [-6.2, -1.79, 8.95], [-1.55, 2.68, 10.68], [-1.55, 4.47, 12.32], [-6.2, -1.79, 12.32], [-1.55, 2.68, 13.98], [-1.55, 4.47, 15.64], [-6.2, -1.79, 15.64], [-1.55, 2.68, 17.27], [-1.56, 4.47, 19.01], [-6.23, -1.74, 18.97], [-3.1, 5.37, 7.46], [-1.55, -0.9, 8.95], [-1.55, 6.26, 8.95], [-3.1, 5.37, 10.68], [-1.55, -0.89, 12.32], [-1.55, 6.26, 12.32], [-3.1, 5.37, 13.98], [-1.55, -0.9, 15.65], [-1.56, 6.26, 15.66], [-3.1, 5.36, 17.28], [-1.48, -0.92, 18.98], [-1.5, 6.26, 19.1], [-5.4, -2.18, 32.57], [-6.95, -0.39, 31.75], [-1.53, 2.74, 30.93], [-5.4, -2.18, 30.1], [-6.95, -0.39, 29.28], [-1.53, 2.74, 28.45], [-5.4, -2.18, 27.63], [-6.95, -0.39, 26.81], [-1.53, 2.74, 25.98], [-5.42, -2.2, 25.16], [-6.97, -0.44, 24.29], [-1.55, 2.69, 23.36], [-5.45, -2.17, 22.66], [-7.17, -0.52, 21.62], [-1.55, 2.69, 20.26], [-4.74, -2.49, 20.15], [-6.18, 1.84, 32.57], [-6.18, -4.42, 31.75], [-2.31, 6.76, 30.93], [-6.18, 1.84, 30.1], [-6.18, -4.42, 29.28], [-2.31, 6.76, 28.45], [-6.18, 1.84, 27.63], [-6.18, -4.42, 26.81], [-2.31, 6.76, 25.98], [-6.18, 1.84, 25.21], [-6.2, -4.43, 24.28], [-2.35, 6.69, 23.54], [-6.19, 1.79, 22.83], [-6.16, -4.25, 21.59], [-2.28, 6.96, 21.22], [-6.19, 1.79, 20.55], [-2.31, 0.5, 32.57], [-3.86, 2.29, 31.75], [-4.63, 0.06, 30.93], [-2.31, 0.5, 30.1], [-3.86, 2.29, 29.28], [-4.63, 0.06, 28.45], [-2.31, 0.5, 27.63], [-3.86, 2.29, 26.81], [-4.63, 0.06, 25.98], [-2.31, 0.5, 25.15], [-3.84, 2.26, 24.28], [-4.6, -0.0, 23.54], [-2.25, 0.44, 22.66], [-3.7, 2.1, 21.61], [-4.89, -0.08, 21.22], [-2.89, -0.03, 20.14], [-3.08, 4.53, 32.57], [-3.08, -1.73, 31.75], [-5.4, 4.08, 30.93], [-3.08, 4.53, 30.1], [-3.08, -1.73, 29.28], [-5.4, 4.08, 28.45], [-3.08, 4.53, 27.63], [-3.08, -1.73, 26.81], [-5.4, 4.08, 25.98], [-3.08, 4.51, 25.15], [-3.09, -1.76, 24.38], [-5.43, 4.07, 23.54], [-3.14, 4.42, 22.66], [-3.1, -1.78, 21.92], [-5.22, 3.86, 21.22], [-3.21, 5.19, 20.14]], "largest_force_eV_per_A": 0.058}, "run_times": ["structure search with the learned potential PET-MAD and D3 (148 atoms): 276 s on 16 vCPUs (AMD EPYC).", "r²SCAN+rVV10 relaxation of a slab in our DFT code, 7 runs (64 to 148 atoms): 77 to 2,428 s each on 16 vCPUs (AMD EPYC, Intel Xeon).", "r²SCAN+rVV10 single point of a slab in our DFT code, 3 runs (148 atoms): 295 to 368 s each on 60 vCPUs (AMD EPYC, Intel Xeon).", "r²SCAN+rVV10 single point of a slab in our DFT code, 4 runs (64 to 84 atoms): 17 to 188 s each on 16 vCPUs (AMD EPYC)."]}